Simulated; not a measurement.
{"formula": "Y4NS2", "space_group": "R-3m", "property": "orbital make-up of the electronic states", "method": {"name": "r²SCAN, with Löwdin's projections of the states", "program": "our DFT code", "known_error": "In our tests on 61 crystals, our DFT code and VASP agreed within 0.05 eV on a centre and 1 point on a share nine times in ten, but another choice of orbitals often changes a share by 10 to 60% of itself, and typically moves a centre by 0.1 eV, or by 0.3 for an early metal's d and 0.7 for a metal's p."}, "notes": ["Our DFT code projects the states on free atoms' orbitals, made orthogonal by Löwdin's method, and our own script averages over energy, so counts and shares are approximate.", "A shell's centre is the mean energy of the middle 80% of its filled states, over all its element's atoms, and its marks are the means around their 10% and 90% points. Its count includes its share of the bonds, so a formally empty shell has one too.", "What a shell has below the lowest energy that is counted, as in the 2s bands of N, O and F, is left out, so its count can be short.", "Energies are from the Fermi level, and states are counted down to −12 eV. A shell may have gaps between its marks, so its centre is a mean and needn't be a level. Weight in a distant band can pull a mark far out, and the centre too.", "Densities of states are of both spins, and are converged to about 5%, except beside narrow peaks and in dips. Those at the Fermi level are averaged over about 0.1 eV, so beside a steep edge they take in its tail.", "The rest of the states lies in shells that aren't named, such as most elements' outer s, or in no orbital, as between the atoms. Most metals' empty p shells aren't projected on, so their neighbours' counts and shares take in part of that weight.", "The d shell of Y is wide enough to take in part of the neighbours' states, so its weight in the filled states and at the Fermi level can be too high.", "The remaining notes are on the crystal's structure and ground state.", "r²SCAN can give a metal moments that are too large, or that the real one lacks, and can choose the wrong order."], "values": {"filled_shells": {"Y 4d": {"electrons_per_atom": 1.8, "centre_eV": -2.73, "lower_mark_eV": -5.7, "upper_mark_eV": -0.4}, "N 2p": {"electrons_per_atom": 4.2, "centre_eV": -3.76, "lower_mark_eV": -4.7, "upper_mark_eV": -3.4}, "S 3p": {"electrons_per_atom": 4.7, "centre_eV": -5.11, "lower_mark_eV": -6.1, "upper_mark_eV": -3.8}}, "states_at_the_fermi_level_per_eV_per_atom": 0.27, "mean_states_per_eV_per_atom_in_ranges_from_the_fermi_level": {"−1.5 to 0 eV": 0.38, "−0.3 to 0 eV": 0.36, "0 to 0.3 eV": 0.33, "0 to 1.5 eV": 0.49}, "shares_at_the_fermi_level_percent": {"Y 4d": 84, "S 3p": 5, "N 2p": 3, "the rest": 8}, "states_at_the_fermi_level_per_eV_per_atom_of_its_element": {"Y 4d": 0.4, "N 2p": 0.053, "S 3p": 0.043}}, "structure": {"cell": {"a": 3.682, "c": 37.686}, "sites": [["Y", "6c", 0, 0, 0.1287], ["Y", "6c", 0, 0, 0.2988], ["N", "3a", 0, 0, 0], ["S", "6c", 0, 0, 0.4148]], "relaxed_in": "r²SCAN", "starting_structure": "a calculated one from the Alexandria database"}, "ground_state": {"method": "r²SCAN", "program": "our DFT code", "energy_above_hull_meV_per_atom": 19, "magnetic_order": "antiferromagnetic"}, "notes_on_the_results": {"notes": ["Within 1.5 eV of the Fermi level the density of states, per eV and atom and averaged over about 0.1 eV, is highest (0.70) at +0.55 eV. Within 1.5 eV of the Fermi level it is lowest (0.26) at −0.60 eV."]}, "run_times": {"this_property": ["Our DFT code, r²SCAN single point with density of states (14 atoms, 11×11×11 k-mesh, 21×21×21 k-mesh for the density of states, spin-polarised): 5.0 min on 16 vCPUs (AMD EPYC)."]}}